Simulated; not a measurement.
{"material": "P-3m1 Sc₂C(0001) on Pm-3m SrTl(111)", "family": "joints between two conductors", "design": {"substrate": "SrTl", "film": "Sc2C", "fit": 1}, "method": "One abrupt interface between two stoichiometric slabs in vacuum, at 0 K, with the film strained to the substrate. Indices are on the axes of each space group's standard setting. Each crystal was relaxed beforehand in r²SCAN+rVV10 in VASP. The learned potential PET-MAD ranked its faces and endings, and with D3 chose the arrangement, and but for magnetic metals and some other magnets set the film's thinning and inner displacements and each slab's far face, which DFT holds as they are. r²SCAN+rVV10 in our DFT code (PAW, 480 eV, dipole correction) relaxed up to 6 Å on each side of the interface, and the same atoms of each slab alone, for up to three pairs of endings. The values are those of the pair with the highest work of separation less the cost of its two cuts, which is the potential's less what the bare slabs gain in DFT.", "check_against_measurements": {"summary": "The works were compared with published values for 30 pairs. The 6 pairs of solid elements, whose values rest on estimated surface energies, were 0.27 J/m² off (root mean square), but the 24 of a metal on a carbide, nitride or boride, mostly measured as liquid drops and then raised by 28% (the median by which the solid metals' calculated surface energies exceed their liquids' measured surface tensions), were 1.3 J/m² too high on average, and their differences hardly beat predicting none (1.15 against 1.26 J/m²). The work functions of 41 faces, nearly all of elements, were 0.31 eV off, and 0.11 eV too low on average. Works between other compounds, and the distance, are unchecked. About a fifth of the library was added after this comparison: most of its magnets, ordered alloys and semimetals, every crystal of over 24 atoms, and those with Pr, Nd or a noble gas.", "properties": {"work of separation": {"bar": "missed, with an error in a change of 1.18 J/m², against a bar of 0.45 and 1.44 for predicting no change", "least_change_taken_as_resolved": "1.45 J/m²"}, "contact potential": {"bar": "missed, with an error in a change of 0.41 eV, against a bar of 0.30 and 0.82 for predicting no change", "least_change_taken_as_resolved": "0.45 eV"}}}, "warnings": ["Nothing tests how far the two crystals would react in time, or whether this interface could be grown. Other faces, endings or oxygen contents can give very different values."], "caution": "Some of these results are doubtful; see the notes after them.", "substrate": {"formula": "SrTl", "space_group": "Pm-3m", "lattice_lengths_A": [4.033, 4.033, 4.033], "face": "(111)", "cells_in_the_ending": 1, "outer_planes_before_relaxing": "Tl, Sr at 1.2 Å, Tl at 2.3 Å", "on_the_relaxed_bare_face": "each element's outermost atom lies at a depth of 0.0 Å for Tl and 0.8 Å for Sr", "bare_work_function_eV": 3.54}, "film": {"formula": "Sc2C", "space_group": "P-3m1", "lattice_lengths_A": [3.322, 3.322, 5.645], "face": "(0001)", "cells_in_the_ending": 1, "outer_planes_before_relaxing": "Sc, C at 1.2 Å, Sc at 2.5 Å", "on_the_relaxed_bare_face": "each element's outermost atom lies at a depth of 0.0 Å for Sc and 1.1 Å for C", "note": "The lattice lengths are the unstrained crystal's, and the bare levels the strained film's.", "bare_work_function_eV": 4.28}, "fit": "3 cells of Sc₂C(0001) on 1 of SrTl(111), with [01-10] along [10-1], in 28.2 Å² and 37 atoms; the film is strained by −0.9% and −0.9% in the plane and +0.4% along its normal", "values": {"work_of_separation_J_per_m2": 1.97, "shortest_distance_across_A": 3.12, "contact_potential_eV": 0.74}, "standard_errors": {}, "definitions": {"work_of_separation_J_per_m2": "The energy to part the interface into two relaxed slabs, with the film still strained.", "shortest_distance_across_A": "The shortest distance between an atom of the substrate and one of the film.", "contact_potential_eV": "The film's work function less the substrate's, on the bare faces that join."}, "search": ["the learned potential PET-MAD, with D3's dispersion, relaxed 32 placings of 2 pairs of endings, and has a work of separation of 2.10 J/m² for this one", "SrTl ends, before relaxing and in one cell of its face, in Tl, Sr at 1.2 Å, Tl at 2.3 Å", "Sc₂C ends, before relaxing and in one cell of its face, in Sc, C at 1.2 Å, Sc at 2.5 Å"], "other_endings": ["in the same DFT with SrTl ending in Sr, Tl at 1.2 Å, Sr at 2.3 Å, which ranks 0.50 J/m² behind: contact potential +1.78 eV and work of separation 1.47 J/m², with a bare work function of 2.50 eV for SrTl and Sc–Tl nearest across (its joined cell's furthest atom, of Sc, moved 1.94 Å; less sure, for a rearranged joined cell, a rearranged bare slab and a slab that may have changed form)"], "bonding": "shortest distance across 3.12 Å (Sc–Tl, the film's atom first); contacts within 1.17 times their covalent radii and 0.7 Å of both atoms' shortest: Sc–Tl 21.3 per nm² at 3.12–3.26 Å", "structure": {"cell_A": [[5.704, 0.0, 0.0], [-2.852, 4.939, 0.0], [0.0, 0.0, 40.32]], "symbols": "Sr Tl Sr Tl Sr Tl Sr Tl Sr Tl Sc C Sc Sc C Sc Sc C Sc Sc C Sc Sc C Sc Sc C Sc Sc C Sc Sc C Sc Sc C Sc", "substrate_atoms": 10, "positions_from_the_learned_potential_A": [[2.85, 1.65, 7.02], [0.0, 0.01, 8.11], [0.0, 3.3, 9.32], [2.85, 1.65, 10.45], [2.85, 4.94, 11.64], [0.0, 3.3, 12.77], [2.85, 1.66, 13.94], [-0.0, 0.02, 17.3], [-0.0, 3.31, 16.27], [2.85, 1.66, 17.36], [3.62, 2.98, 33.3], [-0.18, 2.98, 32.13], [4.58, 1.33, 30.85], [3.61, 3.02, 27.83], [-0.19, 3.02, 26.59], [4.56, 1.37, 25.35], [2.85, 1.68, 22.35], [-0.95, 1.67, 21.11], [3.81, 0.06, 19.89], [0.77, 4.63, 33.3], [2.67, 4.62, 32.13], [1.72, 2.98, 30.85], [0.76, 4.67, 27.83], [2.66, 4.67, 26.59], [1.71, 3.02, 25.35], [-0.0, 3.32, 22.33], [1.9, 3.32, 21.11], [0.97, 1.65, 19.88], [0.77, 1.33, 33.3], [2.67, 1.33, 32.13], [-1.13, 4.62, 30.85], [0.76, 1.37, 27.83], [2.66, 1.37, 26.59], [-1.14, 4.67, 25.35], [0.0, 0.03, 22.34], [1.9, 0.03, 21.11], [3.78, 3.31, 19.88]], "relaxed_positions_A": [[2.85, 1.65, 7.02], [0.0, 0.01, 8.11], [0.0, 3.3, 9.32], [2.85, 1.65, 10.45], [2.85, 4.94, 11.64], [0.01, 3.29, 12.73], [2.87, 1.63, 13.93], [-0.0, 0.01, 17.24], [0.0, 3.29, 16.23], [2.86, 1.65, 17.4], [3.82, 3.25, 33.33], [0.02, 3.25, 32.16], [4.77, 1.61, 30.88], [3.81, 3.29, 27.86], [0.01, 3.29, 26.62], [4.76, 1.65, 25.38], [2.86, 1.65, 22.36], [-0.94, 1.66, 21.11], [3.82, 0.02, 19.89], [0.97, 4.9, 33.33], [2.87, 4.9, 32.16], [1.92, 3.25, 30.88], [0.96, 4.94, 27.86], [2.86, 4.94, 26.62], [1.91, 3.29, 25.38], [0.01, 3.3, 22.35], [1.9, 3.29, 21.11], [0.97, 1.63, 19.89], [0.97, 1.61, 33.33], [2.87, 1.61, 32.16], [-0.93, 4.9, 30.88], [0.96, 1.65, 27.86], [2.86, 1.65, 26.62], [-0.94, 4.94, 25.38], [0.01, 0.0, 22.36], [1.91, -0.0, 21.11], [3.78, 3.29, 19.89]], "largest_force_eV_per_A": 0.009}, "notes_on_the_results": {"warnings": ["The joined cell has rearranged, moving an atom of Tl in SrTl by 2.1 Å and an atom of Sc in Sc₂C by 1.9 Å, and another search could end elsewhere.", "The crystals have begun to react or mix, and the values include that. These atoms have lost at least half of their shortest bonds to their own crystal, and are bonded to the other: 1 Tl of SrTl (from Sr to Sc).", "Alone, the slab of Sc₂C has rearranged, moving an atom of Sc by 1.8 Å, much as in the joined cell. Its bare levels are that slab's, and the work is measured against it."]}, "run_times": ["structure search with the learned potential PET-MAD and D3 (37 atoms): 89 s on 16 vCPUs (AMD EPYC).", "r²SCAN+rVV10 relaxation of a slab in our DFT code, 4 runs (10 to 37 atoms): 14 to 167 s each on 16 vCPUs (AMD EPYC, Intel Xeon).", "r²SCAN+rVV10 single point of a slab in our DFT code, 4 runs (10 to 37 atoms): 15 to 136 s each on 16 vCPUs (AMD EPYC, Intel Xeon).", "r²SCAN+rVV10 relaxation of a slab in our DFT code (27 atoms): 143 s on 16 vCPUs (Intel Xeon).", "r²SCAN+rVV10 single point of a slab in our DFT code (27 atoms): 175 s on 16 vCPUs (Intel Xeon)."]}